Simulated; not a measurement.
{"formula": "Zn3TeS2", "space_group": "Cc", "property": "point defect", "of": {"defect": "F on Te's site"}, "method": {"name": "DD-RSH-CAM supercell at one k-point, with the atoms held where r²SCAN left them after a search in PBEsol, and corrected for its size", "program": "VASP 6.6.1, with our DFT code for the band gap and the permittivities, and pydefect 0.10.1 for the correction", "known_error": "Seventeen donors' levels were 0.19 eV from measured ones on average, but the six deeper than 0.1 eV were 0.4 off and the worst 1.7."}, "notes": ["Charges from +1 to −1 were calculated, in a supercell of 48 atoms whose images lie 10.5 Å apart. There, at one mean-value k-point, away from Γ, VASP relaxed eleven defect structures with PBEsol, and then, with r²SCAN, the best at each charge that the defect held. A relaxation stops, often at its first step in the second functional, once it is predicted to gain under 4 meV more in the first or 8 meV in the second, and that gain is counted. One that runs out of steps may have up to 50 meV left. The size correction (after Kumagai and Oba) uses a static permittivity of 9.6 to 9.7 by axis.", "Only the nearest neighbours are listed, so longer bonds may be left out.", "The remaining notes are on the crystal's structure and ground state.", "The gap in r²SCAN is typically 20 to 30% too narrow, by our tests."], "values": {"host_band_gap_eV": 3.08, "stable_charges": [1, -1], "transition_levels": [{"charges": "+1/-1", "above_valence_band_eV": 2.22, "below_conduction_band_eV": 0.86}]}, "structure": {"cell": {"a": 6.892, "b": 11.947, "c": 6.883, "beta": 109.35}, "sites": [["Zn", "4a", 0, 0.0813, 0], ["Zn", "4a", 0.0364, 0.2355, 0.5024], ["Zn", "4a", 0.0448, 0.3992, 0.0326], ["Te", "4a", 0.4021, 0.0859, 0.1348], ["S", "4a", 0.4005, 0.2568, 0.6369], ["S", "4a", 0.4021, 0.4171, 0.1359]], "relaxed_in": "r²SCAN", "starting_structure": "a calculated one from the Alexandria database"}, "ground_state": {"method": "r²SCAN", "program": "our DFT code", "energy_above_hull_meV_per_atom": 42, "magnetic_order": "none"}, "notes_on_the_results": {"notes": ["VASP then ran DD-RSH-CAM on three of the defect's structures and on the perfect cell, with the atoms held. Those are the states that were stable in r²SCAN or might become so, and the hybrid hasn't tested any other charge. The valence-band top is the perfect cell's highest level, moved by r²SCAN's step from its k-point to the true top, and the gap of 3.1 eV is DD-RSH-CAM's by our DFT code. These values leave out spin–orbit coupling, which narrows the ground state's gap by 0.10 eV. DD-RSH-CAM's share of exact exchange falls from 100% at short range to 16% at long range, which is the inverse of the crystal's electronic permittivity, and is half way between at 0.4 Å.", "As the Fermi level rises through the gap, the defect's charge goes from +1 to −1. (+1/−1) lies 2.22 eV above the valence-band top and 0.86 eV below the conduction-band bottom. It takes more than one electron at once (negative U), and there the charge 0 lies 0.49 eV higher.", "Counting from the valence-band top, the study from r²SCAN's energies, in HSE06's gap of 2.6 eV, has (+1/−1) at 1.84 eV. That puts (+1/−1) 0.73 eV below HSE06's conduction-band bottom.", "At a charge of +1, it has 2 Zn at 2.00 Å, where Te had 4 Zn at 2.59 to 2.63 Å (of which 2 Zn are now 3.56 to 3.61 Å away), and lies 0.8 Å off the site. At a charge of −1, it has 2 Zn at 2.01 Å, where Te had 4 Zn at 2.59 to 2.63 Å (of which 2 Zn are now 2.95 to 3.18 Å away), and lies 1.2 Å off the site, and 2 Zn atoms have moved 0.8 to 0.9 Å off their sites."]}, "run_times": {"this_property": ["Our DFT code, r²SCAN DFPT permittivity and Born charges with their ground state (12 atoms, 4×4×4 k-mesh, further k-points of its own for the field's response): 1.8 min on 16 vCPUs (AMD EPYC).", "Our DFT code, RPA@r²SCAN dielectric matrix at one q-point with its ground state (12 atoms, 3 k-points, 1,115 empty bands, 150 eV screening cutoff): 22 s on 16 vCPUs (AMD EPYC).", "Our DFT code, DD-RSH-CAM single point (12 atoms, 36 k-points): 52 s on 16 vCPUs (AMD EPYC).", "Our DFT code, r²SCAN single point (12 atoms, 36 k-points): 11 s on 4 vCPUs (Intel Xeon 6975P-C).", "Our DFT code, HSE06 single point (12 atoms, 36 k-points): 83 s on 16 vCPUs (Intel Xeon).", "Our DFT code, r²SCAN single point with band energies (12 atoms, 80 k-points, bands at 4 k-points): 13 s on 4 vCPUs (Intel Xeon 6975P-C).", "Our DFT code, r²SCAN DFPT Γ-point phonons, permittivity and Born charges with their ground state (12 atoms, 4×4×4 k-mesh, further k-points of its own for the field's response): 1.8 min on 16 vCPUs (AMD EPYC).", "pydefect, finite-size charge corrections, 12 runs: 2 to 3 s each on 4 vCPUs, summing to 26 s.", "Its runs, timed or not, include those on the perfect crystal, and the semilocal search for the defect's structures."]}}